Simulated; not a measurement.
{"formula": "Tm2MgGe2", "space_group": "P4/mbm", "property": "surface energy and work function", "of": {"face": "(1 0 0)", "terminations": ["Mg, with Ge at 0.89 Å beneath it as cut", "Ge, with Tm at 0.38 Å beneath it as cut"]}, "method": {"name": "r²SCAN on a slab", "program": "our DFT code", "known_error": "In our r²SCAN tests, work functions were 0.2 eV too low on average and up to 0.7 (37 faces of 16 crystals), and five elements' mean surface energies within 21% of measurement; compounds' are untested."}, "notes": ["The surface stress is rough: in our test on one face of a metal, it went from 0.8 to 1.9 N/m with the mesh and the thickness.", "The slab's two sides differ, so its energy and stress are their means, and any pair of numbers is in the order of the terminations.", "The slab is bare and stoichiometric. A learned potential (PET-OMat) chose its cut and starting positions, from which r²SCAN relaxed it, with its middle held. A reconstruction may have been missed, and no other thickness was tried.", "The remaining notes are on the crystal's structure and ground state.", "Tm is calculated as trivalent, with its 4f electrons held in the core, so their moment and levels are left out. Its PAW file is pslibrary's, regenerated with an added f projector that was set by agreement with VASP."], "values": {"mean_surface_energy_J_per_m2": 1.31, "work_function_eV": [3.93, 3.99], "mean_tensile_surface_stress_averaged_over_directions_N_per_m": 0.9, "outer_atoms_move_out_from_slab_middle_A": [{"Mg": -0.01}, {"Ge": -0.07}]}, "structure": {"cell": {"a": 7.152, "c": 4.169}, "sites": [["Tm", "4g", 0.1774, 0.6774, 0], ["Mg", "2b", 0, 0, 0.5], ["Ge", "4h", 0.376, 0.876, 0.5]], "relaxed_in": "r²SCAN", "starting_structure": "a calculated one from the Materials Project", "slab": {"atoms": 20, "thickness_A": 14.3, "surface_cell": {"a": 4.17, "b": 7.15, "gamma": 90.0}}}, "ground_state": {"method": "r²SCAN", "program": "our DFT code", "energy_above_hull_meV_per_atom": 0, "magnetic_order_without_4f_moments": "none"}, "notes_on_the_results": {"notes": ["The cut breaks 13.4 Tm–Ge (3.02 Å), 13.4 Tm–Mg (3.36 Å), 6.7 Mg–Ge (2.83 Å), 3.4 Ge–Ge (2.51 Å) and 3.4 Tm–Tm (3.59 Å) bonds per nm², for the two new faces together.", "Another cut of this face gives 1.31 J/m²."]}, "run_times": {"this_property": ["The learned potential PET-OMat, first guess at the structure, which DFT may not use (10 atoms): 11 s on 4 vCPUs (AMD EPYC).", "The learned potential PET-OMat, screening and relaxations of candidate slabs, 3 runs (at most 112 atoms): from 43 s (1 face) to 2.8 min (12 faces) on 16 vCPUs (AMD EPYC), summing to 4.3 min.", "Our DFT code, r²SCAN relaxation in a fixed cell, 5 runs (cell with vacuum): from 41 s (20 atoms, 54 k-points, 5 steps) to 67 s (30 atoms, 36 k-points, 4 steps) on 16 vCPUs (AMD EPYC), summing to 4.8 min.", "Our DFT code, r²SCAN single point, 9 runs: from 13 s (10 atoms, 1,014 k-points) to 83 s (40 atoms, 52 k-points, cell with vacuum) on 16 vCPUs (AMD EPYC), summing to 6.4 min.", "Together these used 4.2 vCPU-hours.", "These runs were for 5 cuts of its faces together."]}}